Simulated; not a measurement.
{"fragment": "Ni(cyclo[CCHCHCHCH])", "formula": "NiC5H4", "face": "NiAl(100)", "about": "Part of a network of reactions for the thermal atomic layer deposition of NiAl on itself. The slab was cut from the crystal at rev-vdW-DF2's lattice (a = 2.881 Å), and is 8.6 Å thick, with its lowest 57% of atoms held and Al outermost. In rev-vdW-DF2 its surface energy is 26% above that of the lowest face that was tried, (110), at chemical potentials midway between those of the film's equilibria with its two neighbouring solids. In rev-vdW-DF2's tests of this slab with Cl, CO and an adatom, a finer k-mesh than the energies' moved an energy of adsorption by up to 0.02 eV (1.4%), a wider cell (where the site was the same) by 0.007 eV (0.4%), and more held layers by 0.03 eV (1.9%), where the percentages are of those energies' mean size.", "method": "Plane-wave PAW DFT. rev-vdW-DF2 made the structures and vibrations, from starts that learned potentials proposed, and r²SCAN+rVV10, optB88-vdW and RPBE are single points on those structures. optB88-vdW is close kin to rev-vdW-DF2, so their agreement shows little, and RPBE has no dispersion, so it binds large fragments too weakly. A star marks what is adsorbed. Each fragment is alone in its cell on a clean face, where a film that grows is crowded and rough. Energies are electronic, with no zero-point energy unless they say so. The slab is Al48Ni36, with its lowest 48 atoms held, in a cell of 1.00 nm² by 25 Å, with a dipole correction. Its k-mesh is 2×2 shifted for structures and 3×3 shifted for energies, which are extrapolated from a Gaussian smearing of 0.2 eV. Each energy had a search for lower electronic states. rev-vdW-DF2's also tested for a magnet, and the other methods have spin only where it found one. Free molecules and solids were relaxed in rev-vdW-DF2 too, in cells and meshes of their own, and each method has one cutoff for them and the slab. Atoms count as bonded within 1.22 times the sum of their covalent radii plus 0.1 Å, and hollows of different stacking aren't told apart. Wavenumbers are with the slab held still, so by the reduced mass the stretch of a bond to one of its atoms is too low, by up to about half where that atom is much the lighter.", "search": "The learned potential PET-MAD relaxed 112 starts, which were made by docking it at random sites. It then tried 96 changes to the lowest. Another learned potential relaxed 144 more starts. DFT relaxed 4 of the proposed structures.", "known_errors": ["Against 9 binding energies of H, O and small molecules on Ru, Rh and Ir, derived from measurements, the mean absolute error was 0.33 eV (29% of the mean size) in rev-vdW-DF2, 0.49 (43%) in r²SCAN+rVV10, 0.33 (29%) in optB88-vdW and 0.29 (25%) in RPBE. In rev-vdW-DF2, all of them were too strong. RPBE's error is mostly that of NH₃ and two alkanes, which it binds too weakly or not at all. In rev-vdW-DF2, 7 differences between them of over 0.2 eV (0.61 on average) were 25% off, and 100% had the right sign. So rev-vdW-DF2 missed our pass mark (0.2 eV and 25%, with differences under 50% off and 85% right in sign). Trends between faces are barely tested. No measured case had a halogen, a precursor or a large ligand, or was on Mo or a compound.", "In all 26 whole reactions that were checked against tabulated enthalpies (of metal halides, carbonyls and RuO₄), all four methods put the way from the gaseous precursor to the film too far uphill, by a mean 1.6 to 1.9 eV a molecule (47% to 57% of the mean size). Their spread doesn't show this error, and how it's shared among the steps is unknown.", "A random 75 early fragments were searched again, about three times as hard and from another seed. In rev-vdW-DF2 that found a state over 0.1 eV lower (3% of a mean formation energy) in 6 of them, by at most 0.8 eV. The larger ones among them had had about 50 to 65 starts on PET-MAD, where later ones have 112."], "first_starts_that_became_something_else_on_PET-MAD": {"Ni(cyclo[CCCHCHCH])* + H*": 1}, "formation_energy_eV": {"reaction": "Ni(solid) + 5 CH4(g) → Ni(cyclo[CCHCHCHCH])* + 8 H2(g)", "rev-vdW-DF2": 4.14, "r²SCAN+rVV10": 4.84, "optB88-vdW": 4.1, "RPBE": 5.6, "range": "1.50 eV, 32% of their mean size (0.74 eV without RPBE)", "signs": "agree"}, "in_rev-vdW-DF2": {"bonded": "Ni to 4 Al and 1 Ni; C to 2 Al; C to 1 Al (×3)", "bonds_to_the_slab_Å": {"Ni1–Al(s)": [2.31, 2.39, 2.39, 2.41], "Ni1–Ni(s)": [2.64], "C2–Al(s)": [1.99, 2.49], "C3–Al(s)": [2.4], "C7–Al(s)": [2.33], "C9–Al(s)": [2.08]}, "own_bonds_Å": {"C2–C3": 1.42, "Ni1–C5": 1.98, "C3–C5": 1.45, "Ni1–C7": 2.22, "C5–C7": 1.46, "C2–C9": 1.51, "C7–C9": 1.54}, "bader_charge_e": -3.3, "bader_charges_e": {"Ni1": -1.34, "C2": -0.77, "C3": -0.24, "C5": -0.14, "C7": -0.36, "C9": -0.61}, "work_function_eV": {"clean": 4.22, "with_it": 3.95}, "d_band_centre_of_the_bonded_atoms_when_clean_eV": -1.98, "largest_move_of_a_slab_atom_Å": 0.19, "poses_and_their_eV_above_it_on_the_structures_mesh": [["Ni to 4 Al and 1 Ni; C to 2 Al; C to 1 Al (×3)", 0.0], ["Ni to 4 Al and 1 Ni; C to 1 Al", 0.01], ["Ni to 4 Al; C to 1 Al (×2)", 0.24]], "structure_Å": "Ni1 0.00 0.00 1.20; C2 3.10 -1.01 1.60; C3 2.40 0.02 2.27; H4 2.81 1.02 2.48; C5 1.12 -0.43 2.77; H6 0.61 -0.01 3.65; C7 0.90 -1.76 2.22; H8 0.20 -2.45 2.71; C9 2.28 -2.28 1.75; H10 2.71 -2.89 2.57; Ni(s) -0.07 0.11 -1.44; Al(s) -2.11 -0.24 0.06; Al(s) 0.28 -1.93 -0.03; Al(s) -0.51 2.08 0.14; Al(s) 1.98 0.49 -0.05; Al(s) 4.36 -1.01 0.06; Al(s) 2.64 -3.41 0.05"}, "run_times": ["a search for a fragment's poses with the learned potential PET-MAD (94 atoms): 1,313 s on 16 vCPUs (Intel Xeon).", "relaxations with a learned potential, and not DFT (94 atoms): 11 s on one shared H100.", "rev-vdW-DF2 relaxation of a slab, 5 runs (84 to 94 atoms): 53 to 310 s each on 16 vCPUs (AMD EPYC, Intel Xeon).", "rev-vdW-DF2 single point on a slab, with a search for lower electronic states, 4 runs (84 to 94 atoms): 25 to 516 s each on 16 vCPUs (AMD EPYC, Intel Xeon).", "r²SCAN+rVV10 single point on a slab, with a search for lower electronic states, 2 runs (84 to 94 atoms): 154 to 214 s each on 16 vCPUs (AMD EPYC, Intel Xeon).", "optB88-vdW single point on a slab, with a search for lower electronic states, 2 runs (84 to 94 atoms): 37 to 48 s each on 16 vCPUs (AMD EPYC).", "RPBE single point on a slab, with a search for lower electronic states, 2 runs (84 to 94 atoms): 39 to 58 s each on 16 vCPUs (AMD EPYC, Intel Xeon).", "rev-vdW-DF2 force constants of an adsorbate by finite differences in the DFT code, 2 runs (94 atoms): 460 to 526 s each on 16 vCPUs (AMD EPYC)."]}